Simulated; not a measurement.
{"formula": "VCrFeAl", "space_group": "F-43m", "property": "band gap", "method": {"name": "HSE06, without phonons or spin–orbit coupling", "program": "dft", "known_error": "In our tests HSE06 closed several narrow gaps, of up to 0.3 eV, and an optical one of 0.75 eV. A zero can also be false where the real crystal has a lower symmetry."}, "notes": ["The remaining notes are on the crystal's structure and ground state.", "r²SCAN puts the magnetic metals Cr, Fe and Co too low in energy beside many of their compounds, so one that has been made can seem unstable, most of all where that element is among its competing phases.", "r²SCAN can give a metal moments that are too large, or that the real one lacks, and can choose the wrong order."], "caution": "Some of these results are doubtful; see the notes after them.", "structure": {"cell": {"a": 5.84}, "sites": [["V", "4a", 0, 0, 0], ["Cr", "4c", 0.25, 0.25, 0.25], ["Fe", "4d", 0.75, 0.75, 0.75], ["Al", "4b", 0.5, 0.5, 0.5]], "relaxed_in": "r²SCAN", "starting_structure": "a calculated one from the Open Quantum Materials Database"}, "values": {"band_gap_eV": 0.0}, "ground_state": {"method": "r²SCAN", "program": "dft", "energy_above_hull_meV_per_atom": 58, "band_gap_eV": 0.0, "magnetic_order": "ferrimagnetic"}, "notes_on_the_results": {"notes": ["Neither spin has a gap at the Fermi level in HSE06.", "The moments change markedly in HSE06: one on Fe is 3.00 μB, against 1.25 μB in r²SCAN.", "In a metal a hybrid usually overstates the moments of d electrons, so the larger moment needn't be the right one."]}, "run_times": {"this_property": ["HSE06 single point with band energies (4 atoms, 7×7×7 k-mesh, bands at 7 k-points, spin-polarised): 20 s on 16 vCPUs (AMD EPYC).", "HSE06 single point (4 atoms, 7×7×7 k-mesh, spin-polarised): 13 s on 16 vCPUs (AMD EPYC).", "Together these used 8.8 vCPU-minutes."]}}